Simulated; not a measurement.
{"material": "ZrO2 with Se on 6.25% of the anion sites, stress-free", "wanted": "its permittivity, stiffness and piezoelectric constants", "series": ["Fluorite oxides with 4 Se on anion sites, in a cell of 32 formula units, stress-free: the host changes", "ZrO2 with n Se on anion sites, in a cell of 32 formula units, stress-free: the number n changes"], "method": "Plane-wave PAW DFT in our DFT code, at 0 K, in a neutral periodic cell of 32 formula units, Zr32O60Se4, with a smooth cutoff centred at 570 eV (510 in HSE06). Structures were searched with the learned potential PET-MAD, and relaxed on the forces of r²SCAN+rVV10. Vacancies and guest anions are on the lowest sites that a search of each stress-free phase found. The search for the tetragonal phase leans against forms in which Hf and Zr lose their eighth bond, so such a form can lie lower. The cell's edges are relaxed and its angles held, but for the monoclinic one. Values in r²SCAN, PBEsol, LDA and HSE06 are each relaxed again in that functional, on its own lattice. Gaps are between the last filled and the first empty level on four k-points that include Γ, after a search for lower electronic states. Optical permittivities and Born charges are by perturbation theory, on k-points that our DFT code refines. The ions' harmonic response, the stiffness and the Berry phases are by finite differences on the k-point (¼, ¼, ¼), and in HSE06 on those four points.", "definitions": "Permittivities are relative and at fixed strain, stiffnesses are at fixed field, and piezoelectric constants are the proper ones. All are those of one domain, with no part from moving walls, hopping defects or a change of phase. Axes 1, 2 and 3 are x, y and z, which lie along or near each cell's a, b and c. In the polar phase a is the long axis, and c points along the polarisation as counted from the fluorite structure. The tetragonal phase has a cell like the fluorite's, and its fourfold axis is that of its largest shift, which is usually a. d33f is along c, with the plane across it clamped. A mean is a third of the trace. The effective polar frequency is that at which one vibration with all the Born charges' strength would give the ions' part of the permittivity. The shifts are means along axis 3, for a field or a strain along it, and linearity is tested only there. Coordinations are Hoppe's effective ones.", "known_errors": ["Mean errors of r²SCAN+rVV10 against measurements at room temperature, with marks that were set beforehand: monoclinic and polar fluorites' static permittivity, 17% on 4 values (mark 25%); bulk yttria-stabilised zirconia's static permittivity, 21% on 4 values (mark 20%) and 44% on 1 change with doping, which misses; doped tetragonal and cubic films' static permittivity, 41% on 6 values (mark 25%), which misses; yttria-stabilised zirconia's optical permittivity, 9% on 1 value (mark 10%).", "For HfO2 and its alloys alone, the sizes were off by these amounts: static permittivity −31 to +145% (8 values).", "For ZrO2 and its alloys alone, the sizes were off by these amounts: static permittivity −11 to +27% (6 values); optical permittivity +9% (1 value).", "Laboratories differ by up to about half on these permittivities. Stiffnesses, piezoelectric constants, strained films and uncompensated vacancies weren't checked against measurements.", "Against denser k-meshes, in one or two doped cells, the semilocal permittivities, stiffnesses and e33 moved by 0.2% at most, and the shears' e by under 2%, but the one k-point splits tetragonal HfO2's two equal principal values by up to 6%.", "In 16 polar cells VASP, along our DFT code's patterns of shifts, differed on average by 2.9% in the ions' part of ε33, 3.7% in e33 and 0.6% in C33.", "In 3 doped hafnias, the standard deviation between two or three quasi-random arrangements was 0 to 2% in the monoclinic phase's mean static permittivity, 1 to 5% in the polar one's, 18 to 39% in the tetragonal one's and 7 to 43% in e33.", "In 5 doped zirconias, the standard deviation between two or three quasi-random arrangements was 0 to 1% in the monoclinic phase's mean static permittivity, 1 to 10% in the polar one's, 2 to 7% in the tetragonal one's and 3 to 32% in e33."], "doubts": ["Some of these results are doubtful; see the notes after them."], "phases": {"polar orthorhombic (Pca2₁)": {"mean_static_permittivity": {"r²SCAN+rVV10": 28.7, "r²SCAN": 30.0, "PBEsol": 29.9, "LDA": 27.4, "HSE06": 29.0}, "static_permittivity_11_22_33": {"r²SCAN+rVV10": [24.8, 27.2, 34.0], "r²SCAN": [25.7, 28.4, 35.9], "PBEsol": [26.1, 29.0, 34.8], "LDA": [24.0, 26.8, 31.4], "HSE06": [24.7, 27.3, 35.1]}, "mean_optical_permittivity": {"r²SCAN+rVV10": 5.65, "r²SCAN": 5.62, "PBEsol": 6.21, "LDA": 6.2, "HSE06": 5.21}, "e33_C_per_m2": {"r²SCAN+rVV10": -2.01, "r²SCAN": -1.96, "PBEsol": -2.01, "LDA": -2.15, "HSE06": -2.08}, "e31_C_per_m2": {"r²SCAN+rVV10": -1.37, "r²SCAN": -1.8, "PBEsol": -1.31, "LDA": -0.96, "HSE06": -2.12}, "e32_C_per_m2": {"r²SCAN+rVV10": -1.22, "r²SCAN": -1.39, "PBEsol": -1.19, "LDA": -1.06, "HSE06": -1.51}, "e15_C_per_m2": {"r²SCAN+rVV10": -0.15, "r²SCAN": -0.22, "PBEsol": -0.16, "LDA": -0.11, "HSE06": -0.3}, "e24_C_per_m2": {"r²SCAN+rVV10": 0.29, "r²SCAN": 0.3, "PBEsol": 0.3, "LDA": 0.28, "HSE06": 0.22}, "d33_pm_per_V": {"r²SCAN+rVV10": -6.4, "r²SCAN": -5.9, "PBEsol": -7.0, "LDA": -7.7, "HSE06": -6.1}, "d31_pm_per_V": {"r²SCAN+rVV10": -1.6, "r²SCAN": -3.4, "PBEsol": -1.3, "LDA": 0.2, "HSE06": -4.8}, "d32_pm_per_V": {"r²SCAN+rVV10": -0.9, "r²SCAN": -1.2, "PBEsol": -1.0, "LDA": -0.6, "HSE06": -1.2}, "d15_pm_per_V": {"r²SCAN+rVV10": -1.7, "r²SCAN": -2.5, "PBEsol": -1.8, "LDA": -1.3, "HSE06": -3.7}, "d24_pm_per_V": {"r²SCAN+rVV10": 5.9, "r²SCAN": 6.5, "PBEsol": 6.8, "LDA": 5.5, "HSE06": 5.1}, "d33f_pm_per_V": {"r²SCAN+rVV10": -7.42, "r²SCAN": -7.49, "PBEsol": -7.87, "LDA": -7.91, "HSE06": -7.93}, "C11_C22_C33_GPa": {"r²SCAN+rVV10": [358, 354, 283], "r²SCAN": [337, 347, 279], "PBEsol": [345, 341, 272], "LDA": [375, 360, 284], "HSE06": [327, 354, 284]}, "C23_C13_C12_GPa": {"r²SCAN+rVV10": [111, 105, 143], "r²SCAN": [105, 94, 130], "PBEsol": [108, 104, 139], "LDA": [118, 120, 158], "HSE06": [102, 85, 123]}, "C44_C55_C66_GPa": {"r²SCAN+rVV10": [53, 76, 101], "r²SCAN": [49, 70, 96], "PBEsol": [48, 71, 96], "LDA": [54, 80, 106], "HSE06": [49, 68, 95]}, "Hill_bulk_and_shear_moduli_GPa": {"r²SCAN+rVV10": [188, 84], "r²SCAN": [178, 81], "PBEsol": [182, 79], "LDA": [198, 86], "HSE06": [174, 81]}, "gap_eV": {"r²SCAN+rVV10": 2.51, "r²SCAN": 2.52, "PBEsol": 2.07, "LDA": 2.0, "HSE06": 3.23}, "lattice_constants_A": {"r²SCAN+rVV10": [5.346, 5.137, 5.179], "r²SCAN": [5.359, 5.148, 5.201], "PBEsol": [5.332, 5.123, 5.163], "LDA": [5.292, 5.088, 5.113], "HSE06": [5.342, 5.133, 5.19]}, "what_explains_them_in_r²SCAN+rVV10": {"volume_per_cation_site_A3": 35.55, "density_g_per_cm3": 6.123, "by_element": {"Zr": {"coordination": 6.3, "bond_A": 2.156, "bader_charge_e": 2.64, "mean_born_charge_e": 5.37, "shift_against_O_pm_per_MV_per_cm": 1.2, "shift_against_O_pm_per_percent_of_strain": -1.2}, "O": {"coordination": 3.3, "bond_A": 2.152, "bader_charge_e": -1.34, "mean_born_charge_e": -2.74}, "Se": {"coordination": 4.4, "bond_A": 2.684, "bader_charge_e": -1.03, "mean_born_charge_e": -1.82, "shift_against_O_pm_per_MV_per_cm": -0.5, "shift_against_O_pm_per_percent_of_strain": 1.07}}, "largest_shear_stress_that_the_held_shape_leaves_GPa": 1.4, "anions'_mean_polar_shift_A": 0.344, "vacancies'_and_guest_anions'_sites": [{"what": "Se", "bonded_sites": ["Zr", "Zr", "Zr"]}, {"what": "Se", "bonded_sites": ["Zr", "Zr", "Zr"]}, {"what": "Se", "bonded_sites": ["Zr", "Zr", "Zr"]}, {"what": "Se", "bonded_sites": ["Zr", "Zr", "Zr"]}], "effective_polar_frequency_per_cm": 278, "ions'_part_of_the_permittivity_33": {"linear": 28.5, "between fields of ±1 MV/cm": 28.6}, "with_the_ions_clamped": {"e33_C_per_m2": 0.43, "C33_GPa": 373}, "ions'_part_of_e33_C_per_m2": {"linear": -2.44, "between strains of ±0.5%": -2.44}}}, "tetragonal (P4₂/nmc)": {"mean_static_permittivity": {"r²SCAN+rVV10": 36.3, "r²SCAN": 36.7}, "static_permittivity's_principal_values": {"r²SCAN+rVV10": [21.4, 38.0, 49.4], "r²SCAN": [21.7, 38.6, 49.9]}, "mean_optical_permittivity": {"r²SCAN+rVV10": 5.58, "r²SCAN": 5.54}, "gap_eV": {"r²SCAN+rVV10": 2.43, "r²SCAN": 2.47}, "lattice_constants_A": {"r²SCAN+rVV10": [5.361, 5.205, 5.18], "r²SCAN": [5.391, 5.217, 5.192]}, "share_of_Hf_and_Zr_with_eight_bonds_of_those_that_vacancies_allow": {"r²SCAN+rVV10": 0.31, "r²SCAN": 0.22}, "no_value": {"r²SCAN+rVV10": "It's unstable against some strain, so nothing that rests on its stiffness is given.", "PBEsol": "It distorted past our own limits for counting it as that phase. It ended 0.43 Å rms from the pure tetragonal phase, with 8 atoms over 0.7 Å from its sites, and 21% of the way to the polar phase.", "LDA": "It distorted past our own limits for counting it as that phase. It ended 0.43 Å rms from the pure tetragonal phase, with 8 atoms over 0.7 Å from its sites, and 20% of the way to the polar phase.", "HSE06": "It distorted past our own limits for counting it as that phase. It ended 0.42 Å rms from the pure tetragonal phase, with 8 atoms over 0.7 Å from its sites, and 22% of the way to the polar phase."}, "what_explains_them_in_r²SCAN+rVV10": {"volume_per_cation_site_A3": 36.13, "density_g_per_cm3": 6.024, "by_element": {"Zr": {"coordination": 6.1, "bond_A": 2.147, "bader_charge_e": 2.64, "mean_born_charge_e": 5.39, "shift_against_O_pm_per_MV_per_cm": 2.41}, "O": {"coordination": 3.2, "bond_A": 2.146, "bader_charge_e": -1.34, "mean_born_charge_e": -2.76}, "Se": {"coordination": 3.9, "bond_A": 2.677, "bader_charge_e": -1.03, "mean_born_charge_e": -1.79, "shift_against_O_pm_per_MV_per_cm": -5.47}}, "largest_shear_stress_that_the_held_shape_leaves_GPa": 0.5, "anions'_mean_tetragonal_shift_along_a_b_c_A": [0.37, 0.01, 0.0], "vacancies'_and_guest_anions'_sites": [{"what": "Se", "bonded_sites": ["Zr", "Zr", "Zr", "Zr"]}, {"what": "Se", "bonded_sites": ["Zr", "Zr", "Zr", "Zr"]}, {"what": "Se", "bonded_sites": ["Zr", "Zr", "Zr", "Zr"]}, {"what": "Se", "bonded_sites": ["Zr", "Zr", "Zr", "Zr"]}], "effective_polar_frequency_per_cm": 240, "ions'_part_of_the_permittivity_33": {"linear": 34.5, "between fields of ±1 MV/cm": 55.8}}}, "monoclinic (P2₁/c)": {"mean_static_permittivity": {"r²SCAN+rVV10": 23.4, "r²SCAN": 24.2, "PBEsol": 24.7, "LDA": 23.0, "HSE06": 23.4}, "static_permittivity's_principal_values": {"r²SCAN+rVV10": [19.0, 25.1, 26.0], "r²SCAN": [19.5, 26.4, 26.9], "PBEsol": [19.6, 26.9, 27.4], "LDA": [18.4, 25.0, 25.5], "HSE06": [19.0, 25.3, 25.7]}, "mean_optical_permittivity": {"r²SCAN+rVV10": 5.61, "r²SCAN": 5.58, "PBEsol": 6.2, "LDA": 6.21, "HSE06": 5.16}, "Hill_bulk_and_shear_moduli_GPa": {"r²SCAN+rVV10": [172, 77]}, "gap_eV": {"r²SCAN+rVV10": 2.03, "r²SCAN": 2.07, "PBEsol": 1.56, "LDA": 1.47, "HSE06": 2.75}, "lattice_constants_A": {"r²SCAN+rVV10": [5.259, 5.227, 5.317], "r²SCAN": [5.288, 5.255, 5.317], "PBEsol": [5.258, 5.222, 5.297], "LDA": [5.208, 5.175, 5.265], "HSE06": [5.282, 5.257, 5.285]}, "what_explains_them_in_r²SCAN+rVV10": {"angles_deg": [90.0, 90.0, 98.8], "volume_per_cation_site_A3": 36.12, "density_g_per_cm3": 6.027, "by_element": {"Zr": {"coordination": 6.4, "bond_A": 2.158, "bader_charge_e": 2.64, "mean_born_charge_e": 5.35, "shift_against_O_pm_per_MV_per_cm": 0.67}, "O": {"coordination": 3.4, "bond_A": 2.154, "bader_charge_e": -1.34, "mean_born_charge_e": -2.72}, "Se": {"coordination": 4.3, "bond_A": 2.715, "bader_charge_e": -1.04, "mean_born_charge_e": -1.97, "shift_against_O_pm_per_MV_per_cm": -0.36}}, "largest_shear_stress_that_the_held_shape_leaves_GPa": 0.3, "vacancies'_and_guest_anions'_sites": [{"what": "Se", "bonded_sites": ["Zr", "Zr", "Zr"]}, {"what": "Se", "bonded_sites": ["Zr", "Zr", "Zr"]}, {"what": "Se", "bonded_sites": ["Zr", "Zr", "Zr"]}, {"what": "Se", "bonded_sites": ["Zr", "Zr", "Zr"]}], "effective_polar_frequency_per_cm": 315, "ions'_part_of_the_permittivity_33": {"linear": 19.3, "between fields of ±1 MV/cm": 19.2}}}}, "changes": {"from": "ZrO2, stress-free", "the polar phase's mean static permittivity": {"r²SCAN+rVV10": 3.7, "r²SCAN": 4.2, "PBEsol": 3.5, "LDA": 2.9, "HSE06": 4.2, "methods_agree_on_the_sign": "yes"}, "the polar phase's e33, in C/m²": {"r²SCAN+rVV10": -0.35, "r²SCAN": -0.48, "PBEsol": -0.45, "LDA": -0.37, "HSE06": -0.67, "methods_agree_on_the_sign": "yes"}, "the polar phase's d33 with its plane clamped, in pm/V": {"r²SCAN+rVV10": -2.99, "r²SCAN": -3.59, "PBEsol": -3.58, "LDA": -3.15, "HSE06": -4.37, "methods_agree_on_the_sign": "yes"}, "the tetragonal phase's mean static permittivity": {"r²SCAN+rVV10": -12.4, "r²SCAN": -20.1, "methods_agree_on_the_sign": "yes"}, "the monoclinic phase's mean static permittivity": {"r²SCAN+rVV10": 3.6, "r²SCAN": 4.1, "PBEsol": 4.1, "LDA": 3.5, "HSE06": 4.2, "methods_agree_on_the_sign": "yes"}}, "r²SCAN+rVV10_structure_of_the_polar_phase": {"cell_A": [[10.692, 0.0, 0.0], [0.0, 10.273, 0.0], [0.0, 0.0, 10.358]], "fractional_positions": {"Zr": "0.9809 0.9877 0.0004; 0.0355 0.0060 0.4591; 0.0078 0.7557 0.7530; 0.0126 0.7565 0.2370; 0.9809 0.4877 0.0004; 0.0355 0.5060 0.4591; 0.0078 0.2557 0.7530; 0.0126 0.2565 0.2370; 0.7599 0.9877 0.7770; 0.7641 0.9993 0.2416; 0.7258 0.7549 0.0143; 0.7516 0.8238 0.5032; 0.7599 0.4877 0.7770; 0.7641 0.4993 0.2416; 0.7258 0.2549 0.0143; 0.7516 0.3238 0.5032; 0.4762 0.9927 0.0043; 0.4701 0.9530 0.5004; 0.5101 0.7608 0.7711; 0.5162 0.7524 0.2460; 0.4762 0.4927 0.0043; 0.4701 0.4530 0.5004; 0.5101 0.2608 0.7711; 0.5162 0.2524 0.2460; 0.2574 0.9891 0.7490; 0.2694 0.9800 0.2416; 0.2300 0.7529 0.9932; 0.2324 0.7475 0.5088; 0.2574 0.4891 0.7490; 0.2694 0.4800 0.2416; 0.2300 0.2529 0.9932; 0.2324 0.2475 0.5088", "O": "0.8609 0.8516 0.8917; 0.8675 0.8476 0.6544; 0.8922 0.8538 0.3749; 0.8776 0.8542 0.1297; 0.9296 0.5876 0.8224; 0.9436 0.5793 0.2814; 0.8094 0.5789 0.0495; 0.8609 0.3516 0.8917; 0.8676 0.3476 0.6544; 0.8922 0.3538 0.3749; 0.8776 0.3542 0.1297; 0.9296 0.0876 0.8224; 0.9436 0.0793 0.2814; 0.8094 0.0789 0.0495; 0.6117 0.8940 0.8874; 0.6159 0.9135 0.6431; 0.6236 0.9121 0.3701; 0.6234 0.9024 0.1267; 0.6755 0.6615 0.8238; 0.6942 0.6800 0.2516; 0.5484 0.6689 0.0520; 0.6117 0.3940 0.8874; 0.6159 0.4135 0.6431; 0.6236 0.4121 0.3701; 0.6234 0.4024 0.1267; 0.6755 0.1615 0.8238; 0.6942 0.1800 0.2516; 0.5484 0.1689 0.0520; 0.3606 0.8605 0.8788; 0.3647 0.8417 0.6378; 0.3647 0.8446 0.3719; 0.3780 0.8482 0.1244; 0.4247 0.5904 0.8196; 0.3122 0.5708 0.5659; 0.4279 0.5791 0.2920; 0.3044 0.5842 0.0647; 0.3606 0.3605 0.8788; 0.3647 0.3418 0.6378; 0.3647 0.3446 0.3719; 0.3780 0.3482 0.1244; 0.4247 0.0904 0.8196; 0.3122 0.0708 0.5659; 0.4279 0.0791 0.2920; 0.3044 0.0842 0.0647; 0.1097 0.8914 0.8687; 0.1269 0.8929 0.6142; 0.1344 0.8639 0.3602; 0.1295 0.8890 0.1170; 0.1807 0.6585 0.8181; 0.0736 0.6575 0.5813; 0.1667 0.6209 0.3475; 0.0631 0.6599 0.0608; 0.1097 0.3914 0.8687; 0.1269 0.3929 0.6142; 0.1344 0.3639 0.3602; 0.1295 0.3890 0.1170; 0.1807 0.1585 0.8181; 0.0736 0.1575 0.5813; 0.1667 0.1209 0.3475; 0.0631 0.1599 0.0608", "Se": "0.8147 0.5814 0.5321; 0.8148 0.0814 0.5321; 0.5519 0.6850 0.5239; 0.5519 0.1850 0.5239"}}, "notes_on_the_results": {"doubts": ["In every method the tetragonal cell has distorted with the cell's own period, and only 22 to 31% of the Hf and Zr that could have eight bonds keep them. That can halve its permittivity.", "In r²SCAN+rVV10 the tetragonal cell would deform if it were wholly free, so its permittivity is only that of a held cell. The other methods weren't tested for that.", "The tetragonal phase's ions don't respond linearly to fields of ±1 MV/cm in r²SCAN+rVV10, so its linear values may hold only for much smaller ones."]}, "run_times": ["one phase's search with PET-MAD, and its r²SCAN+rVV10 relaxations in our DFT code, 6 runs (96 atoms): 634 to 9,302 s each on 8 vCPUs (AMD EPYC, Intel Xeon).", "r²SCAN+rVV10 relaxations and responses to fields and strains, for 3 phases, in our DFT code (96 atoms): 6,346 s on 16 vCPUs (Intel Xeon).", "the phases relaxed again in r²SCAN, in our DFT code, with steps from PET-MAD (96 atoms): 198 s on 8 vCPUs (AMD EPYC).", "r²SCAN relaxations and responses to fields and strains, for 3 phases, in our DFT code (96 atoms): 3,578 s on 16 vCPUs (Intel Xeon).", "the phases relaxed again in PBEsol, in our DFT code, with steps from PET-MAD (96 atoms): 603 s on 8 vCPUs (Intel Xeon).", "PBEsol relaxations and responses to fields and strains, for 2 phases, in our DFT code (96 atoms): 803 s on 16 vCPUs (AMD EPYC).", "the phases relaxed again in LDA, in our DFT code, with steps from PET-MAD (96 atoms): 209 s on 8 vCPUs (AMD EPYC).", "LDA relaxations and responses to fields and strains, for 2 phases, in our DFT code (96 atoms): 2,890 s on 16 vCPUs (Intel Xeon).", "HSE06 relaxations and responses to fields and strains, for 3 phases, in our DFT code (96 atoms): 510 s on one H100."]}